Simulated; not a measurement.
{"formula": "C8H6Br2Cu2N4", "space_group": "P2_1/c", "property": "spin–orbit splittings at the band edges", "method": {"name": "r²SCAN with spin–orbit coupling", "program": "dft", "known_error": "In our tests on 11 semiconductors with no atom heavier than tellurium, r²SCAN's split-off energies were typically 5% under the measured ones (in Carrier and Wei, arXiv:cond-mat/0403409), while its gaps are usually too narrow, and its spin splittings have had only one test against measurement (Sakano et al., arXiv:1205.3005)."}, "notes": ["The bands, and so the gap, were made self-consistent with spin–orbit coupling, with no atom moved.", "The crystal has an inversion, which with time reversal keeps every level twofold, so no band's spins are split.", "Coordinates of k are in the reciprocal axes of the conventional cell.", "The remaining notes are on the crystal's structure and ground state.", "r²SCAN binds monovalent Cu in halides too weakly against divalent Cu and the metal, by 0.3 to 0.5 eV for each Cu atom in our tests against measurement. So it makes the real CuCl, CuBr and CuI unstable, and halides with less Cu too stable.", "r²SCAN+rVV10 puts Cu's and Ag's filled d levels too high, so such a compound's gap is typically 0.6 to 1.1 eV too narrow, and can close."], "values": {"r²SCAN_gap_without_the_coupling_eV": 0.82, "r²SCAN_gap_with_the_coupling_eV": 0.81, "valence_top_at": "zone-boundary point k = (0.5, 0, 0)", "conduction_bottom_at": "near k = (0.08, 0, 0.42)", "valence_spin_splitting_meV": 0, "valence_spin_splitting_coefficient_α_eV_Å": 0, "conduction_spin_splitting_meV": 0, "conduction_spin_splitting_coefficient_α_eV_Å": 0}, "structure": {"cell": {"a": 6.369, "b": 13.754, "c": 6.691, "beta": 113.04}, "sites": [["Cu", "4e", 0.0106, 0.2357, 0.2295], ["C", "4e", 0.1948, 0.5526, 0.2394], ["C", "4e", 0.3154, 0.6118, 0.922], ["C", "4e", 0.3384, 0.0069, 0.6847], ["C", "4e", 0.4145, 0.5255, 0.0272], ["N", "4e", 0.1183, 0.6383, 0.1438], ["N", "4e", 0.1693, 0.6647, 0.9741], ["H", "4e", 0.1377, 0.5327, 0.3668], ["H", "4e", 0.3523, 0.6419, 0.7896], ["H", "4e", 0.3893, 0.0754, 0.7696], ["Br", "4e", 0.2561, 0.172, 0.0566]], "relaxed_in": "r²SCAN+rVV10", "starting_structure": "a measured one from the Crystallography Open Database"}, "ground_state": {"method": "r²SCAN+rVV10", "program": "dft", "energy_above_hull_meV_per_atom": 294, "magnetic_order": "none"}, "notes_on_the_results": {"notes": ["Without the coupling, neither edge is a threefold level that lies clear of the other bands, so no split-off energy is given."]}, "run_times": {"this_property": ["r²SCAN single point (44 atoms, 20 k-points): 25 s on 4 vCPUs (AMD EPYC).", "r²SCAN single point (44 atoms, 90 k-points): 19 s on 16 vCPUs (AMD EPYC).", "r²SCAN single point with band energies, 2 runs (44 atoms, 48 k-points): 21 s (bands at 32 k-points) and 30 s (bands at 112 k-points) on 16 vCPUs (AMD EPYC).", "r²SCAN+SOC single point with band energies (44 atoms, 30 k-points, with a search for the band edges over many further k-points): 74 s on 16 vCPUs (AMD EPYC).", "Together these used 40 vCPU-minutes."]}}